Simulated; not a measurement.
{"formula": "KPuSe4", "space_group": "P4/nbm", "property": "magnetic ground state among collinear orders", "method": {"name": "r²SCAN+rVV10", "program": "dft", "known_error": "On compounds of Ce, Yb and the actinides in our tests, it told rightly whether a magnet has a net moment or is an antiferromagnet in 29 of 41, and gave moments to 30 of 43 that have no magnetic order."}, "notes": ["The moments are spins alone, and a site's is that within a sphere whose radius is about 0.4 of its atom's shortest bond.", "The values with spin–orbit coupling rest on a further run, with no atom moved and the spins started along c. All the others leave it out. A small change in an actinide's spin doesn't show that the coupling matters little.", "A partly filled 5f shell has several states in r²SCAN, and a calculation can end in one that is up to 0.1 eV per atom above the lowest, with another gap and another ranking of the magnetic orders.", "The moments on plutonium are the spins alone, without the orbital moment, which opposes the spin and is usually as large or larger. The real moments on plutonium, and their order, may be quite different, or they may vanish. With five 5f electrons plutonium's real moment is about 1 μB at most, and with six it is zero, so a larger spin here doesn't mean a larger real moment.", "r²SCAN puts the filled 5f levels of plutonium too high and the empty ones too low, so the real gap may be much wider than r²SCAN's.", "The ground state's band edges weren't searched for again with spin–orbit coupling, so its gap with that may be too wide. The ground state's two gaps alone don't show whether spin–orbit coupling has inverted the bands.", "With spin–orbit coupling a gap in r²SCAN+rVV10 is usually too narrow, unless the bands are inverted, so it needn't be nearer the real one than the gap without."], "caution": "Some of these results are doubtful; see the notes after them.", "values": {"magnetic_order": "antiferromagnetic", "kind_of_order_is_decided_in_this_method": false, "net_moment_μB_per_formula_unit": 0.0, "site_moments_μB": {"Pu": [4.82, -4.82], "Se": [0.04, -0.04, 0.0]}, "with_spin_orbit": {"sizes_of_spin_moments_μB": {"Pu": 4.64}}, "without_it_on_the_same_k_points": {"sizes_of_spin_moments_μB": {"Pu": 4.82}}}, "structure": {"origin_choice": 2, "cell": {"a": 6.301, "c": 8.214}, "sites": [["K", "2a", 0.25, 0.25, 0], ["Pu", "2b", 0.25, 0.25, 0.5], ["Se", "8m", 0.1154, 0.8846, 0.2863]], "relaxed_in": "r²SCAN+rVV10", "starting_structure": "a calculated one from the Alexandria database"}, "ground_state": {"method": "r²SCAN+rVV10", "program": "dft", "energy_above_hull_meV_per_atom": 6}, "notes_on_the_results": {"notes": ["By their coarse meshes of k-points, the list's energies can be several meV off.", "The magnetic order is undecided, since the lowest states are too close to rank with confidence. One of them has a net moment of 5.0 μB per formula unit, and the values are for another. Spins are opposed in half of the Pu–Pu pairs at 4.46 Å and in half at 6.30 Å. The spins form (101) layers 2.5 Å apart, two up and two down.", "This is the lowest state found from eight collinear starts. The list's distances and energies, per Pu, are from rougher runs with fewer k-points, on the structure to which parallel spins first relaxed. With the two compared states relaxed and with the full k-points, this state lies 0.8 meV per Pu below parallel spins. The gap depends on the order: in r²SCAN+rVV10 and on the same k-points, another state, with a net moment of 5.0 μB per formula unit, has a gap that is 0.17 eV narrower. The list leaves out further states, from +66 up. In the list, the states at +47 and +194 are metals.", "Parallel spins gain 19.9 meV per Pu by a distortion that changes the crystal's symmetry, to which an opposed order led, and the comparison allows for that. Much of that gain may come from another filling of the f orbitals, and not from the atoms' moves.", "In its magnetic order, a distortion shifts atoms by up to 0.02 Å, which is averaged out in the structure that is given."]}}